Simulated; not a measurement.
{"formula": "C12H15NO4", "space_group": "P-1", "property": "electric field gradients and quadrupole couplings", "method": {"name": "r²SCAN+rVV10", "program": "dft", "known_error": "In our tests on 74 crystals, 83 quadrupole couplings of various elements lay typically 10% from the measured ones, and within 25% four times in five, though small ones can be far off."}, "notes": ["The gradients are for atoms at rest. Vzz is the tensor's principal value of largest size. A coupling is the size of eQVzz/h, for the isotope's tabulated quadrupole moment Q (Stone, IAEA, INDC(NDS)-0833, 2021). A site's number counts its element's sites in the structure's order.", "Our tests had no ²H, and no ¹⁴N in a molecule. Where water or a CH₃, NH₃ or NH₄ group turns, a measured coupling is an average, and can be far smaller."], "caution": "Some of these results are doubtful; see the notes after them.", "structure": {"cell": {"a": 6.493, "b": 9.259, "c": 9.523, "alpha": 107.45, "beta": 91.68, "gamma": 96.9}, "sites": [["C", "2i", 0.0162, 0.0238, 0.2883], ["C", "2i", 0.2197, 0.0094, 0.7167], ["C", "2i", 0.2468, 0.451, 0.0343], ["C", "2i", 0.2538, 0.3012, 0.9366], ["C", "2i", 0.2572, 0.5795, 0.9816], ["C", "2i", 0.2567, 0.1619, 0.9865], ["C", "2i", 0.2635, 0.2858, 0.7873], ["C", "2i", 0.2668, 0.5563, 0.8308], ["C", "2i", 0.2675, 0.4126, 0.7328], ["C", "2i", 0.269, 0.389, 0.5713], ["C", "2i", 0.3083, 0.8893, 0.5971], ["C", "2i", 0.3228, 0.0283, 0.8675], ["H", "2i", 0.0613, 0.13, 0.2629], ["H", "2i", 0.081, 0.9324, 0.2084], ["H", "2i", 0.0835, 0.037, 0.3985], ["H", "2i", 0.1025, 0.1307, 0.0206], ["H", "2i", 0.1257, 0.3185, 0.5151], ["H", "2i", 0.2538, 0.7139, 0.1704], ["H", "2i", 0.2433, 0.8822, 0.4879], ["H", "2i", 0.2692, 0.6547, 0.7915], ["H", "2i", 0.2692, 0.7771, 0.6122], ["H", "2i", 0.2809, 0.4968, 0.5463], ["H", "2i", 0.2839, 0.9233, 0.897], ["H", "2i", 0.3608, 0.1889, 0.0857], ["H", "2i", 0.3967, 0.3275, 0.5246], ["H", "2i", 0.4772, 0.9153, 0.6001], ["H", "2i", 0.4912, 0.0457, 0.8606], ["O", "2i", 0.1822, 0.3678, 0.2357], ["O", "2i", 0.243, 0.6109, 0.2734], ["O", "2i", 0.2529, 0.7221, 0.068], ["O", "2i", 0.2741, 0.1512, 0.6811], ["N", "2i", 0.2236, 0.4757, 0.1872]], "relaxed_in": "r²SCAN+rVV10", "starting_structure": "a measured one from the Crystallography Open Database"}, "values": {"sites": {"C1": {"Vzz_1e21_V_per_m2": 0.65, "asymmetry": 0.15}, "C2": {"Vzz_1e21_V_per_m2": 4.44, "asymmetry": 0.05}, "C3": {"Vzz_1e21_V_per_m2": 2.85, "asymmetry": 0.21}, "C4": {"Vzz_1e21_V_per_m2": 1.77, "asymmetry": 0.66}, "C5": {"Vzz_1e21_V_per_m2": -3.21, "asymmetry": 0.23}, "C6": {"Vzz_1e21_V_per_m2": 1.06, "asymmetry": 0.23}, "C7": {"Vzz_1e21_V_per_m2": -2.76, "asymmetry": 0.53}, "C8": {"Vzz_1e21_V_per_m2": 1.55, "asymmetry": 0.44}, "C9": {"Vzz_1e21_V_per_m2": 3.59, "asymmetry": 0.18}, "C10": {"Vzz_1e21_V_per_m2": 0.92, "asymmetry": 0.45}, "C11": {"Vzz_1e21_V_per_m2": 0.56, "asymmetry": 0.43}, "C12": {"Vzz_1e21_V_per_m2": -0.56, "asymmetry": 0.25}, "H1": {"Vzz_1e21_V_per_m2": 2.76, "asymmetry": 0.02, "isotope": "2H", "quadrupole_coupling_size_MHz": 0.191, "highest_NQR_line_MHz": 0.144}, "H2": {"Vzz_1e21_V_per_m2": 2.79, "asymmetry": 0.03, "isotope": "2H", "quadrupole_coupling_size_MHz": 0.192, "highest_NQR_line_MHz": 0.146}, "H3": {"Vzz_1e21_V_per_m2": 2.78, "asymmetry": 0.03, "isotope": "2H", "quadrupole_coupling_size_MHz": 0.192, "highest_NQR_line_MHz": 0.145}, "H4": {"Vzz_1e21_V_per_m2": 2.74, "asymmetry": 0.03, "isotope": "2H", "quadrupole_coupling_size_MHz": 0.189, "highest_NQR_line_MHz": 0.143}, "H5": {"Vzz_1e21_V_per_m2": 2.81, "asymmetry": 0.03, "isotope": "2H", "quadrupole_coupling_size_MHz": 0.194, "highest_NQR_line_MHz": 0.147}, "H6": {"Vzz_1e21_V_per_m2": 2.65, "asymmetry": 0.2, "isotope": "2H", "quadrupole_coupling_size_MHz": 0.183, "highest_NQR_line_MHz": 0.146}, "H7": {"Vzz_1e21_V_per_m2": 2.83, "asymmetry": 0.03, "isotope": "2H", "quadrupole_coupling_size_MHz": 0.195, "highest_NQR_line_MHz": 0.148}, "H8": {"Vzz_1e21_V_per_m2": 2.92, "asymmetry": 0.09, "isotope": "2H", "quadrupole_coupling_size_MHz": 0.202, "highest_NQR_line_MHz": 0.156}, "H9": {"Vzz_1e21_V_per_m2": 2.84, "asymmetry": 0.03, "isotope": "2H", "quadrupole_coupling_size_MHz": 0.196, "highest_NQR_line_MHz": 0.149}, "H10": {"Vzz_1e21_V_per_m2": 2.84, "asymmetry": 0.04, "isotope": "2H", "quadrupole_coupling_size_MHz": 0.196, "highest_NQR_line_MHz": 0.149}, "H11": {"Vzz_1e21_V_per_m2": 2.73, "asymmetry": 0.02, "isotope": "2H", "quadrupole_coupling_size_MHz": 0.189, "highest_NQR_line_MHz": 0.143}, "H12": {"Vzz_1e21_V_per_m2": 2.77, "asymmetry": 0.04, "isotope": "2H", "quadrupole_coupling_size_MHz": 0.192, "highest_NQR_line_MHz": 0.146}, "H13": {"Vzz_1e21_V_per_m2": 2.81, "asymmetry": 0.03, "isotope": "2H", "quadrupole_coupling_size_MHz": 0.194, "highest_NQR_line_MHz": 0.147}, "H14": {"Vzz_1e21_V_per_m2": 2.79, "asymmetry": 0.03, "isotope": "2H", "quadrupole_coupling_size_MHz": 0.193, "highest_NQR_line_MHz": 0.146}, "H15": {"Vzz_1e21_V_per_m2": 2.72, "asymmetry": 0.03, "isotope": "2H", "quadrupole_coupling_size_MHz": 0.188, "highest_NQR_line_MHz": 0.142}, "O1": {"Vzz_1e21_V_per_m2": -22.2, "asymmetry": 0.71, "isotope": "17O", "quadrupole_coupling_size_MHz": 13.8, "highest_NQR_line_MHz": 3.82}, "O2": {"Vzz_1e21_V_per_m2": 20.4, "asymmetry": 0.85, "isotope": "17O", "quadrupole_coupling_size_MHz": 12.6, "highest_NQR_line_MHz": 3.43}, "O3": {"Vzz_1e21_V_per_m2": 13.6, "asymmetry": 0.51, "isotope": "17O", "quadrupole_coupling_size_MHz": 8.42, "highest_NQR_line_MHz": 2.41}, "O4": {"Vzz_1e21_V_per_m2": 17.0, "asymmetry": 0.74, "isotope": "17O", "quadrupole_coupling_size_MHz": 10.5, "highest_NQR_line_MHz": 2.91}, "N": {"Vzz_1e21_V_per_m2": -1.87, "asymmetry": 0.96, "Vzz_axis": "at 54° to its shortest bond (to O)", "isotope": "14N", "quadrupole_coupling_size_MHz": 0.925, "highest_NQR_line_MHz": 0.915}}}, "ground_state": {"method": "r²SCAN+rVV10", "program": "dft", "energy_above_hull_meV_per_atom": 257, "magnetic_order": "none"}, "notes_on_the_results": {"notes": ["By Löwdin's projections, N's p orbital along the axis of Vzz holds 1.12 electrons, and the two across it 1.07 each on average. These counts move charge from anions to cations, so they compare only between sites with like neighbours, and to about 0.03 electron. In our tests an imbalance of under 0.2 electron followed the gradient poorly.", "Where the asymmetry is near 1, Vzz's sign and axis say little.", "The remaining notes are on the crystal's structure and ground state.", "Its volume ends 6% smaller than in the measured structure from which it began. The calculation leaves out thermal and zero-point expansion.", "In our tests on crystals of molecules, so narrow a gap in r²SCAN+rVV10 was typically 25 to 40% narrower than HSE06's, which may itself be too narrow."]}, "run_times": {"this_property": ["r²SCAN+rVV10 single point with electric field gradients (64 atoms, 72 k-points): 33 s on 16 vCPUs (Intel Xeon).", "r²SCAN+rVV10 single point (64 atoms, 72 k-points): 53 s on 16 vCPUs (Intel Xeon).", "Together these used 23 vCPU-minutes."]}}